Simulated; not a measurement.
{"formula": "Nd2CuO4", "space_group": "I4/mmm", "property": "the electronic and static permittivities, Born charges and optical vibrations at Γ", "method": {"name": "the dielectric response, starting from the crystal as relaxed in r²SCAN+D4", "program": "our DFT code", "run_in": "PBEsol+U", "as_run": ["Perturbation theory here doesn't take r²SCAN+D4 with spin, so the crystal was relaxed again in PBEsol+U, with a U of 7 eV on Cu. Its cell is then 0.7% smaller, and its gap on the k-mesh is 0.31 eV."], "in_general": "Perturbation theory gives the electronic permittivity and Born charges, without dispersion corrections. Where it can't take the ground state's functional, the crystal is relaxed in another. Harmonic vibrations give the ions' part. Against measurements, r²SCAN's electronic permittivity was typically 5% off (HSE06's 2%), at worst 31% high or 66% low, and the top frequency 3%. Across 120 crystals, r²SCAN's static permittivity was typically 4% off below 20, and 21% above. Our DFT code gives the electrons' response and force constants. A repeat uses VASP. Our own scripts take slopes where VASP gives only forces or Berry phases, impose symmetry and sum rules, find the modes, and apply Gonze and Lee's formulas.", "caveats": ["In our tests on other crystals, without a U, PBEsol's electronic permittivity was typically 10% above measurement, and more at narrow gaps.", "Our PAW files hold the 4f electrons of Nd in the core, as those of a trivalent ion, so its 4f moments and levels are left out unless a method treats that shell by name."]}, "notes": ["Our DFT code calculated the response to a field and the vibrations at Γ by perturbation theory in PBEsol+U, for the relaxed crystal, in its magnetic order and averaged over that order's domains."], "structure": {"cell": {"a": 3.939, "c": 12.242}, "sites": [["Nd", "4e", 0, 0, 0.351], ["Cu", "2a", 0, 0, 0], ["O", "4c", 0, 0.5, 0], ["O", "4d", 0, 0.5, 0.25]], "relaxed_in": "r²SCAN+D4", "starting_structure": "a measured one from the Crystallography Open Database"}, "values": {"electronic_permittivity": 6.92, "static_permittivity": 19.1, "refractive_index": 2.631, "birefringence": 0.704, "lowest_optical_vibration_at_Γ_in_cm⁻¹": 122, "highest_vibration_at_Γ_without_the_longitudinal_shift_in_cm⁻¹": 505, "highest_vibration_at_Γ_with_the_longitudinal_shift_in_cm⁻¹": 577}, "notes_on_the_results": {"notes": ["Perturbation theory here doesn't take r²SCAN+D4 with spin, so the crystal was relaxed again in PBEsol+U, with a U of 7 eV on Cu. Its cell is then 0.7% smaller, and its gap on the k-mesh is 0.31 eV. In our tests on other crystals, without a U, PBEsol's electronic permittivity was typically 10% above measurement, and more at narrow gaps.", "Electronic permittivity ε∞, with the ions held: 8.09 in the plane of a and b and 4.58 along c, with a mean of 6.92. Well below the gap and above the vibrations, the mean gives a refractive index of 2.631, and the birefringence is 0.704, with the lower index for a field along c.", "Born charges in e, as means over directions: Nd +3.99, Cu +2.06 (principal values +0.62, +2.79 and +2.79), O1 −2.39 (principal values −3.23, −2.03 and −1.92), O2 −2.63 (principal values −2.82, −2.82 and −2.23).", "Static permittivity, with the ions free and the cell held: 21.6 in the plane of a and b and 14.1 along c, with a mean of 19.1. Of the 12.2 that the ions add to the mean, 4.08 comes from the vibration at 268 cm⁻¹ (kinetic energy 81% O and 18% Cu), 2.72 from that at 258 cm⁻¹ (85% O) and 2.41 from that at 122 cm⁻¹ (52% Cu, 27% O and 22% Nd). The polar vibrations' mean frequency, weighted by what each adds and taken over inverse squares, is 204 cm⁻¹.", "Optical vibrations at Γ, without the longitudinal shift, in cm⁻¹: 122* (×2), 122 (×2), 129*, 227, 258*, 261, 268* (×2), 349, 364* (×2), 503*, 503* (×2), 505 (×2). Those marked * are infrared-active. The lowest one's kinetic energy is 52% Cu, 27% O and 22% Nd, and the highest one's 99% O. With the field that a long polar wave brings, the highest frequency in any direction is 577 cm⁻¹, and that vibration's kinetic energy is 85% O and 11% Cu."]}, "run_times": {"this_calculation": ["Our DFT code, PBEsol+U single point, 6 runs (14 atoms, spin-polarised): from 6 s (36 k-points, light settings) to 25 s (256 k-points) on 4 vCPUs (Intel Xeon), summing to 72 s.", "Our DFT code, PBEsol+U search for the lowest filling of the orbitals, 2 runs (14 atoms, 3×3×3 k-mesh, spin-polarised, light settings): 5 to 6 s each on 4 vCPUs (Intel Xeon).", "Our DFT code, PBEsol+U relaxation (14 atoms, 120 k-points, spin-polarised, 5 steps): 23 s on 16 vCPUs (Intel Xeon).", "Our DFT code, PBEsol+U single point with band energies, 3 runs (14 atoms, 200 k-points, spin-polarised): from 13 s (bands at 33 k-points) to 22 s (bands at 128 k-points) on 16 vCPUs (Intel Xeon), summing to 48 s.", "Our DFT code, PBEsol+U DFPT Γ-point phonons, permittivity and Born charges with their ground state (14 atoms, 200 k-points, 800-point k-mesh for the field's response in a reduced basis, spin-polarised): 13 min on 16 vCPUs (AMD EPYC).", "Together these used 4.0 vCPU-hours."]}}